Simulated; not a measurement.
{"formula": "Rb3TlV2O8", "space_group": "P-3m1", "property": "orbital make-up of the electronic states", "method": {"name": "r²SCAN, with Löwdin's projections of the states", "program": "our DFT code", "known_error": "In our tests on 61 crystals, our DFT code and VASP agreed within 0.05 eV on a centre and 1 point on a share nine times in ten, but another choice of orbitals often changes a share by 10 to 60% of itself, and typically moves a centre by 0.1 eV, or by 0.3 for an early metal's d and 0.7 for a metal's p."}, "notes": ["Our DFT code projects the states on free atoms' orbitals, made orthogonal by Löwdin's method, and our own script averages over energy, so counts and shares are approximate.", "A shell's centre is the mean energy of the middle 80% of its filled states, over all its element's atoms, and its marks are the means around their 10% and 90% points. Its count includes its share of the bonds, so a formally empty shell has one too.", "What a shell has below the lowest energy that is counted, as in the 2s bands of N, O and F, is left out, so its count can be short.", "Energies are from the valence-band top, and states are counted down to −12 eV, or −17 for Rb 4p and Tl 6s. A shell may have gaps between its marks, so its centre is a mean and needn't be a level. Weight in a distant band can pull a mark far out, and the centre too.", "The shares of the highest filled and the lowest empty state are means over any states that are degenerate with them. Those within 0.3 eV can differ, since a flatter band nearby can outweigh that state.", "The rest of the states lies in shells that aren't named, such as most elements' outer s, or in no orbital, as between the atoms. Most metals' empty p shells aren't projected on, so their neighbours' counts and shares take in part of that weight.", "These states are calculated without spin–orbit coupling, which would split Rb 4p and Tl 6p.", "The remaining notes are on the crystal's structure and ground state.", "In a chromate or an alkali metal's vanadate, the gap in r²SCAN can be too wide, as four were by 15 to 23% in our tests."], "structure": {"cell": {"a": 5.961, "c": 7.793}, "sites": [["Rb", "1a", 0, 0, 0], ["Rb", "2d", "1/3", "2/3", 0.3071], ["Tl", "1b", 0, 0, 0.5], ["V", "2d", "1/3", "2/3", 0.7452], ["O", "2d", "1/3", "2/3", 0.9563], ["O", "6i", 0.1747, 0.8253, 0.6714]], "relaxed_in": "r²SCAN", "starting_structure": "a calculated one from the Alexandria database"}, "values": {"filled_shells": {"Rb 4p": {"electrons_per_atom": 6.0, "centre_eV": -8.53, "lower_mark_eV": -8.7, "upper_mark_eV": -8.4}, "Tl 6s": {"electrons_per_atom": 0.7, "centre_eV": -5.57, "lower_mark_eV": -5.6, "upper_mark_eV": -5.0}, "Tl 6p": {"electrons_per_atom": 0.7, "centre_eV": -3.3, "lower_mark_eV": -5.4, "upper_mark_eV": -1.6}, "V 3d": {"electrons_per_atom": 3.0, "centre_eV": -2.62, "lower_mark_eV": -3.8, "upper_mark_eV": -2.0}, "O 2p": {"electrons_per_atom": 4.9, "centre_eV": -1.6, "lower_mark_eV": -3.6, "upper_mark_eV": -0.3}}, "shares_within_0.3_eV_of_the_valence_band_top_percent": {"O 2p": 98, "V 3d": 1, "the rest": 1}, "shares_within_0.3_eV_of_the_conduction_band_bottom_percent": {"Tl 6s": 33, "V 3d": 33, "O 2p": 18, "the rest": 15}, "shares_of_the_highest_filled_state_percent": {"O 2p": 98, "V 3d": 1, "the rest": 1}, "shares_of_the_lowest_empty_state_percent": {"V 3d": 37, "Tl 6s": 32, "O 2p": 17, "the rest": 14}}, "ground_state": {"method": "r²SCAN", "program": "our DFT code", "energy_above_hull_meV_per_atom": 6, "magnetic_order": "none"}, "notes_on_the_results": {"notes": ["The highest energy at which Rb 4p holds most of the states is −8.33 eV, and the next band begins 2.70 eV above that."]}, "run_times": {"this_property": ["Our DFT code, r²SCAN single point with density of states (14 atoms, 100 k-points, 847-point k-mesh for the density of states): 18 s on 16 vCPUs (Intel Xeon)."]}}